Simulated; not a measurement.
{"formula": "TlGd2Cu3S5", "space_group": "Cmcm", "property": "Mössbauer parameters", "of": {"nucleus": "155Gd"}, "method": {"name": "r²SCAN", "program": "dft", "known_error": "In our tests its isomer shifts missed 17 measured ones by 0.02 mm/s on average, of a range of 0.7."}, "notes": ["The parameters are for atoms at rest. Velocities are for the γ ray of 86.5 keV. The coupling is eQVzz, for the ground level's tabulated quadrupole moment Q of +1270 mb (Stone, IAEA, INDC(NDS)-0833, 2021).", "The isomer shift is against a source in SmPd₃, from the density at the nucleus by a straight line that is fitted to the measured shifts of 17 sites. Thirteen of those sites are in closely related silicides, and none is in an oxide. In our tests on three metals, Vzz was 0.4 to 1.6 times the measured one.", "Spin–orbit coupling is left out, which can move the gradients at and beside Tl and Gd. In our tests it moved some heavy elements' by next to nothing, and Bi's in Bi₂Se₃ by over half.", "The gradients are those of the magnetic state, whose order, uneven filling of the orbitals or slight distortion can give a site a gradient or an asymmetry that the structure's symmetry forbids.", "The remaining notes are on the crystal's structure and ground state.", "The gap in r²SCAN is typically 20 to 30% too narrow, by our tests.", "r²SCAN can choose the wrong magnetic order, or give one to a crystal that really has none."], "structure": {"cell": {"a": 3.95, "b": 13.812, "c": 16.604}, "sites": [["Tl", "4c", 0, 0.0701, 0.25], ["Gd", "8f", 0, 0.1921, 0.5933], ["Cu", "4c", 0, 0.3513, 0.25], ["Cu", "8f", 0, 0.4179, 0.538], ["S", "4c", 0, 0.7623, 0.25], ["S", "8f", 0, 0.1638, 0.0698], ["S", "8f", 0, 0.4404, 0.1148]], "relaxed_in": "r²SCAN", "starting_structure": "a guess, made by putting other elements into another crystal's structure, and relaxing or resizing it with learned potentials"}, "values": {"sites": {"Gd": {"isomer_shift_mm_per_s": 0.53, "quadrupole_coupling_mm_per_s": -2.66, "Vzz_1e21_V_per_m2": -6.05, "asymmetry": 0.46, "Vzz_axis": "towards a neighbouring S"}}}, "ground_state": {"method": "r²SCAN", "program": "dft", "energy_above_hull_meV_per_atom": 13, "magnetic_order": "antiferromagnetic"}, "notes_on_the_results": {"notes": ["No hyperfine field is given, since in our tests at Eu and Gd its contact part was 3 to 8 times the whole measured field."]}, "run_times": {"this_property": ["r²SCAN single point with electric field gradients (44 atoms, 48 k-points, spin-polarised): 3.1 min on 16 vCPUs (Intel Xeon)."]}}